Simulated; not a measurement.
{"formula": "ScTe", "space_group": "P4/nmm", "property": "relaxed structure and formation energy", "method": {"name": "r²SCAN+rVV10", "program": "dft", "known_error": "On compounds with a large volume per atom in our tests, it missed measured formation enthalpies by 0.06 eV per atom and volumes by 1.7% on average. Its competing phases and elements may have used any of our builds. Put on one zero, their energies agreed within 0.13 meV per atom in nine of ten, but about one magnetic run in fifty ended in another state."}, "notes": ["A learned potential took the relaxation's first steps, and DFT finished it. No distortion of lower symmetry was looked for, except any that an order of spins or orbitals brings, so the crystal may be unstable against one.", "The values with spin–orbit coupling rest on a further run, with no atom moved. All the others leave it out.", "The hull is built from a list of measured and predicted phases of these elements, in the same method. Most of those were relaxed by a learned potential and then loosely by DFT, which in a few left the potential's cell as it was.", "In our tests the cohesive energies of 22 transition metals missed by 0.4 eV per atom on average, and a compound carries its elements' errors in proportion.", "The states at the Fermi level are averaged over about 0.1 eV.", "The formation energy is relative to hcp Sc (ferromagnetic in r²SCAN+rVV10, unlike the real metal; the moments lower that metal by about 40 meV per Sc atom) and trigonal Te."], "values": {"formation_energy_eV_per_atom": -1.304, "energy_above_hull_meV_per_atom": 59, "cohesive_energy_eV_per_atom": 4.66, "band_gap_eV": 0.0, "states_at_fermi_level_per_eV_per_atom": 0.61, "unenhanced_sommerfeld_coefficient_mJ_per_K2_per_mol_of_atoms": 1.44, "density_g_per_cm3": 5.71, "volume_Å3_per_atom": 25.07, "magnetic_order": "none", "list_of_orders": [{"order": "parallel spins", "energy_meV_per_magnetic_atom": -0.6}, {"order": "no moments", "energy_meV_per_magnetic_atom": 0}], "formation_energy_with_spin_orbit_eV_per_atom": -1.294, "band_gap_with_spin_orbit_eV": 0.0, "states_at_fermi_level_with_spin_orbit_per_eV_per_atom": 0.61, "dimensions_of_bonding": 3, "is_polar": false, "nearest_neighbours_Å": {"Sc–Te": 2.91}, "neighbours": {"Sc": "6 Te (1 at 2.91, 4 at 2.92 and 1 at 3.30 Å) and 4 Sc at 3.62 Å [ScTe₆ octahedron, uneven bonds, angles 77 to 103°]", "Te": "6 Sc (1 at 2.91, 4 at 2.92 and 1 at 3.30 Å)"}, "lowest_mixture_of_other_formulas": [{"formula": "Sc7Te8", "space_group": "P-1", "share_of_atoms": 0.75, "formation_energy_eV_per_atom": -1.423, "structure_is_from": "our own calculations"}, {"formula": "Sc3Te2", "space_group": "Pnma", "share_of_atoms": 0.25, "formation_energy_eV_per_atom": -1.116, "structure_is_from": "Alexandria"}], "energy_above_that_mixture_meV_per_atom": 43}, "measured": ["Measured on ScTe (hexagonal, P63/mmc): density 5.65 g/cm³ (298 K).", "Measured on ScTe (P63/mmc): volume 24.71 Å³/atom (293 K, diffraction)."], "structure": {"origin_choice": 2, "cell": {"a": 4.019, "c": 6.209}, "sites": [["Sc", "2c", 0.25, 0.25, 0.18], ["Te", "2c", 0.25, 0.25, 0.7119]], "relaxed_in": "r²SCAN+rVV10", "before_relaxation": {"source": "a calculated one from the Alexandria database", "space_group": "P4/nmm", "origin_choice": 2, "cell": {"a": 4.019, "c": 6.31}, "sites": [["Sc", "2c", 0.25, 0.25, 0.1741], ["Te", "2c", 0.25, 0.25, 0.7098]]}}, "notes_on_the_results": {"notes": ["Through its 6 Te, Sc shares edges with 12 Sc, and corners with 6 Sc (Sc–Te–Sc 153 to 180°).", "The crystal lies 59 meV per atom above another structure of this formula, one from the Materials Project in space group P6_3/mmc. That structure has a formation energy of −1.363 eV per atom and 25.3 Å³ per atom, and is listed with 4 atoms in its primitive cell. On its own mesh of k-points, that structure's gap is zero in r²SCAN+rVV10.", "This is the lowest state found from seven collinear starts. The list's distances and energies, per Sc, are from rougher runs with fewer k-points, on the structure relaxed from parallel spins. With the two compared states relaxed and with the full k-points, the lowest of them loses its moments."]}, "run_times": {"relaxation_and_ground_state": ["The learned potential PET-MAD, first guess at the structure, which DFT may not use (4 atoms): 17 s on 4 vCPUs (AMD EPYC).", "r²SCAN+rVV10 single point, 13 runs: from 6 s (4 atoms, 288 k-points, light settings) to 20 s (4 atoms, 288 k-points, spin-polarised, light settings) on 4 vCPUs (AMD EPYC), summing to 2.4 min.", "r²SCAN+rVV10 single point, 2 runs (8 atoms, 144 k-points, spin-polarised, light settings): 8 s each on 16 vCPUs (AMD EPYC).", "r²SCAN+rVV10 relaxation, 5 runs (4 atoms): from 10 s (384 k-points, spin-polarised, 7 steps) to 22 s (2,016 k-points, spin-polarised, 6 steps) on 16 vCPUs (AMD EPYC), summing to 77 s.", "r²SCAN+rVV10 relaxation (4 atoms, 384 k-points, 2 steps): 8 s on 4 vCPUs (AMD EPYC).", "r²SCAN+rVV10 single point with band energies (4 atoms, 490 k-points, bands at 209 k-points): 11 s on 4 vCPUs (AMD EPYC).", "r²SCAN+rVV10 single point with density of states (4 atoms, 1,372 k-points): 11 s on 4 vCPUs (AMD EPYC).", "r²SCAN+rVV10+SOC single point with density of states (4 atoms, 1,372 k-points): 16 s on 16 vCPUs (AMD EPYC).", "Together these used 42 vCPU-minutes."]}}